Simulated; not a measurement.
{"material": "amorphous Si₈₈H₁₂ at 2.167 g/cm³", "nominal_atomic_percent": {"H": 12.0, "Si": 88.0}, "how_its_cells_were_made": "Learned potentials (NEPs) cooled 6 melts of about 109 atoms (starting temperature 2000 to 2300 K) at 19 to 320 K/ps, at the stated density. Of several coolings of each, the amorphous one of lowest energy was annealed by the learned potential PET-MAD. The amorphous ones were 5 from NEP89 and 1 from the NEP fitted to PBEsol. VASP, in r²SCAN+rVV10 without spin, then relaxed each glass's atoms at 0 K. Springs hindered gas molecules from forming while it was hot. The density is an input. So fast a quench leaves far more dangling bonds than a real film has, and the composition may really crystallise or unmix.", "cells": 6, "density": {"method": "It's an input.", "g_per_cm3": 2.17}, "pressure": {"method": "The static pressure at that density, in r²SCAN+rVV10 by our DFT code.", "known_error": "It was within 1.5 GPa of VASP's in 19 films. It depends on the quench, and isn't a prediction of a deposited film's stress.", "gpa": 0.2}, "thermal_conductivity": {"method": "Calculated by the harmonic theory of Allen and Feldman, in r²SCAN+rVV10 without spin, by our plane-wave PAW DFT code. That relaxed each cell's atoms again at its volume, to 0.003 eV/Å, and found its force constants by perturbation theory, at 500 eV and the k-point (¼, ¼, ¼). They were interpolated to 4×4×4 wavevectors, with the long-ranged forces of the Born charges. Those forces are left out in cells 2, 3, 4 and 6, where the filled and empty levels at that k-point, which may be a defect's, lie within 0.5 eV, and the levels there are smeared by 0.05 eV. A mode's diffusivity sums its couplings to the others by the heat flux, and we gave that sum's delta function a Gaussian's standard deviation of 1.1 meV, which is four spacings of the lower half of the modes. The modes have Bose–Einstein statistics, and the structure is frozen at every temperature. Anharmonicity, the long free paths of sound waves, any electrons' heat and a film's interfaces are left out.", "known_error": "It failed its check, and can read far too low. For 17 films of silicon nitride, silicon and carbon at room temperature, it gave a median 0.7 of the measured value, and 0.4 to 1.0 for eight in ten. It told them apart no better than one constant does. Hydrogenated silicon came out at a third of the measured value, and a bulk diamond-like carbon at under a tenth. Three carbon films read 0.8 to 1.5 at room temperature, and 0.4 to 0.9 at 100 K.", "numerical_tests": "In tests on ten networks' cells, more k-points moved the value at 300 K by 1% or less, and the Born charges' forces by up to 3%. Twice the atoms raised silicon's by 11%. VASP's force constants, with our own sum, agreed within about 1% in one cell.", "cautions": ["Some of these results are doubtful; see the notes after them."], "at_300_k_w_per_m_k": 0.638, "its_standard_error_over_the_cells": 0.02, "by_cell_at_300_k_w_per_m_k": {"1": 0.701, "2": 0.654, "3": 0.604, "4": 0.589, "5": 0.665, "6": 0.614}, "thermal_diffusivity_at_300_k_mm2_per_s": 0.386, "by_temperature_w_per_m_k": {"100 K": 0.394, "150 K": 0.51, "200 K": 0.575, "250 K": 0.614, "300 K": 0.638, "400 K": 0.665, "500 K": 0.678, "600 K": 0.686}, "notes_on_the_results": {"cautions": ["In cells 1 and 5, halving or doubling the Gaussian changes the value at 300 K by 12 to 14%.", "In every cell, halving or doubling the Gaussian changes the value at 100 K by 10 to 21%."]}}, "minimum_thermal_conductivity": {"method": "Cahill and Pohl's formula, for comparison, with the speeds of sound from Voigt's averages of VASP's r²SCAN+rVV10 elastic constants. For those a learned potential proposed how the ions follow a strain.", "known_error": "For 17 films, the value at 300 K was a median 0.75 of the measured one, and 0.55 to 1.5 for eight in ten. It told them apart no better than one constant does.", "longitudinal_and_transverse_speeds_km_per_s": [7.35, 4.31], "at_300_k_w_per_m_k": 1.0, "at_high_temperature_w_per_m_k": 1.2}, "thermodynamics": {"method": "Our harmonic sums over the same r²SCAN+rVV10 modes of our DFT code, at constant volume.", "known_error": "They weren't checked against measurements. They leave out anharmonicity, expansion, the glass transition and the configurational entropy.", "heat_capacity_j_per_g_k": {"100 K": 0.305, "150 K": 0.476, "200 K": 0.607, "250 K": 0.699, "300 K": 0.762, "400 K": 0.84, "500 K": 0.883, "600 K": 0.91}, "vibrational_entropy_at_300_k_j_per_k_and_mole_of_atoms": 19.1, "zero_point_energy_mev_per_atom": 75.4}, "vibrations": {"method": "Our sums over the same harmonic r²SCAN+rVV10 modes and Allen–Feldman diffusivities of our DFT code, with the cells pooled. A participation ratio is 1 where all atoms share a mode's energy equally.", "known_error": "They weren't checked against measurements. In four cells of various glasses, VASP's wavenumbers agreed within about 5 cm⁻¹ (root mean square). So small a cell describes the lowest band poorly, and overstates a localised mode's participation ratio.", "columns": ["per cent of the modes", "their mean diffusivity in mm²/s", "per cent of the conductivity at 300 K", "their mean participation ratio at Γ", "per cent of the infrared intensity at Γ, by the Born charges of cells 1 and 5"], "by_wavenumber_per_cm": {"0 to 100": [4.6, 1.396, 21.5, 0.47, 0.1], "100 to 200": [26.2, 0.511, 43.7, 0.52, 2.1], "200 to 300": [10.2, 0.52, 16.0, 0.4, 1.9], "300 to 400": [15.5, 0.278, 11.7, 0.4, 2.5], "400 to 500": [24.9, 0.108, 6.4, 0.32, 3.8], "500 to 600": [9.3, 0.027, 0.5, 0.1, 7.7], "600 to 700": [4.4, 0.016, 0.1, 0.03, 29.5], "700 to 800": [0.7, 0.004, 0.0, 0.02, 5.5], "800 to 900": [0.2, 0.0, 0.0, 0.02, 0.5], "900 to 1000": [0.1, 0.0, 0.0, 0.02, 0.0], "1400 to 1500": [0.1, 0.182, 0.0, 0.01, 26.0], "2000 to 2100": [0.9, 0.001, 0.0, 0.01, 9.1], "2100 to 2200": [2.9, 0.003, 0.0, 0.02, 11.4], "2200 to 2300": [0.2, 0.001, 0.0, 0.02, 0.0]}}, "run_times": ["r²SCAN+rVV10 relaxation, perturbation theory with a field and Allen–Feldman sums in our DFT code, 2 runs (112 atoms): 1,886 to 2,098 s each on 16 vCPUs (AMD EPYC).", "r²SCAN+rVV10 relaxation, perturbation theory and Allen–Feldman sums in our DFT code, 4 runs (105 to 112 atoms): 1,464 to 1,663 s each on 16 vCPUs (AMD EPYC)."]}